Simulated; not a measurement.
{"formula": "Zr2PdAl3", "space_group": "P6_3/mmc", "property": "Bader charges", "method": {"name": "r²SCAN, with Bader's analysis of the density", "program": "our DFT code", "known_error": "In our tests on over 100 crystals, our DFT code's and VASP's mean charges of an element differed by 0.01 e in the median, and by about 0.3 e at most, in perchlorates, where our DFT code's match a calculation with all the electrons."}, "notes": ["A Bader charge is not an oxidation state: in a salt it's usually smaller, and in an alloy it also counts how the atoms share the space.", "Our own script averages the atoms' charges, and gives any maximum of the density on a bond between two like atoms of a non-metal or metalloid to those atoms.", "Electrons between the atoms, as in an electride, count as an atom's unless the density has a maximum there.", "The remaining notes are on the crystal's structure and ground state.", "r²SCAN can give a metal moments that are too large, or that the real one lacks, and can choose the wrong order."], "structure": {"cell": {"a": 5.361, "c": 8.355}, "sites": [["Zr", "4f", "1/3", "2/3", 0.0693], ["Pd", "2a", 0, 0, 0], ["Al", "6h", 0.8309, 0.6618, 0.25]], "relaxed_in": "r²SCAN", "starting_structure": "a calculated one from the Alexandria database"}, "values": {"mean_charges_e": {"Zr": 1.12, "Pd": -2.75, "Al": 0.17}, "mean_basin_volumes_Å3": {"Zr": 16.7, "Pd": 27.0, "Al": 14.5}}, "ground_state": {"method": "r²SCAN", "program": "our DFT code", "energy_above_hull_meV_per_atom": 0, "magnetic_order": "ferromagnetic"}, "run_times": {"this_property": ["Our DFT code, r²SCAN single point with Bader charges (12 atoms, 864 k-points, spin-polarised): 24 s on 16 vCPUs (AMD EPYC)."]}}